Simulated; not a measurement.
{"formula": "Y2Mg3Zn3", "space_group": "R3m", "property": "optical response and colour of a metal", "method": {"name": "r²SCAN", "program": "dft", "known_error": "In our tests on 21 metals, its reflectance near 633 nm missed the measured one by 4 percentage points in the median, but by 19 to 28 in copper, TiN and AuAl₂, and in an earlier test by 38 in VN."}, "notes": ["The spectrum is that of independent particles, without local fields or spin–orbit coupling. The free electrons' damping isn't calculated, but taken as 0.1 eV. The transitions between bands are smeared by 0.1 eV, and their lifetimes, which would smooth peaks and dips, are left out.", "A reflectance is a flat surface's at normal incidence, and the colour is that of its mirror reflection in daylight. They and ε are means over polarisations. The film is free-standing and has that mean ε, and the sunlight is AM1.5G. The sphere is far smaller than the wavelength, and a value for a range is a mean over photon energy. The dip is the lowest clear local minimum from 390 to 750 nm, and its place is only rough.", "The lowest plasmon is taken as the first energy at which ε₁ rises through zero with an ε₂ under 2, or under 5 if that zero is sharp. The strongest peak of energy loss can lie far higher. Over 8 eV ε₁ often grazes zero, so the plasmon can be many eV wide, and another zero could have counted. Its energy hasn't been tested against measurement."], "values": {"unscreened_plasma_energy_of_free_electrons_eV": 4.64, "least_unscreened_plasma_energy_over_polarisations_eV": 4.52, "polarisation_of_plasmon_and_onset": "none, as they are those of the mean ε", "lowest_plasmon_eV": 12.35, "interband_onset_eV": null, "reflectance_percent": {"450 nm": 57, "550 nm": 52, "633 nm": 45, "650 nm": 46}, "permittivity_at_633_nm": {"ε1": 3.2, "ε2": 15}, "dip_in_reflectance": {"wavelength_nm": 630, "reflectance_percent": 45}, "interband_ε2": {"0.5 eV": 24, "0.75 eV": 16, "1 eV": 24, "1.25 eV": 30, "1.5 eV": 21, "2 eV": 15, "3 eV": 17, "5 eV": 5.4}, "colour_CIELAB": {"L*": 77, "a*": -3, "b*": -7, "C*": 7}, "sunlight_absorbed_by_an_opaque_piece_percent": 42, "daylight_through_a_10_nm_film_percent": 23, "width_of_hyperbolic_range_eV": 0.0, "absorption_of_a_small_sphere_in_water_um2_per_um3": {"400 to 700 nm": 14, "700 to 1350 nm": 6.4}, "mean_interband_ε2_from_800_to_2500_nm": 23}, "structure": {"cell": {"a": 4.886, "c": 23.968}, "sites": [["Y", "3a", 0, 0, 0], ["Y", "3a", 0, 0, 0.4855], ["Mg", "3a", 0, 0, 0.239], ["Mg", "3a", 0, 0, 0.6156], ["Mg", "3a", 0, 0, 0.7447], ["Zn", "3a", 0, 0, 0.1198], ["Zn", "3a", 0, 0, 0.3616], ["Zn", "3a", 0, 0, 0.8723]], "relaxed_in": "r²SCAN", "starting_structure": "a calculated one from the Materials Project"}, "ground_state": {"method": "r²SCAN", "program": "dft", "energy_above_hull_meV_per_atom": 16, "magnetic_order": "none"}, "notes_on_the_results": {"notes": ["The free electrons' plasma energy is 4.64 eV (4.7 across c and 4.5 along c). The mean ε₁ first rises through zero at 0.96 eV, but with an ε₂ of 25 that is too damped to count as a plasmon. The lowest zero that is sharp, or has little loss, is the plasmon at 12.35 eV.", "Up to 8 eV, the mean ε₂ of the transitions between bands has local peaks of 30 at 1.2 eV and 21 at 2.4 eV. It is already over 1 at 0.3 eV, the lowest energy that is looked at, so no onset is given. A clear window, in which it stays under 1 just above the plasmon, is looked for only where the plasmon lies under 5 eV.", "At 633 nm, depending on the polarisation, it reflects 44% across c and 47% along c, a contrast of 3 points.", "Between 0.5 and 5 eV, a small sphere of it in water absorbs with its most prominent peak at 1.82 eV, where its cross-section for each volume is 13 μm² per μm³ and ε is −0.05 + 14i for the polarisation that absorbs most. By 5 eV that cross-section has risen further, to 96. The sphere's plasmon needs ε₁ near −3.5 and a small ε₂.", "From 0.92 eV to 1.01 eV, ε₁ is negative for one polarisation and positive for another, and that is the widest of several such stretches. But to count as hyperbolic it has to be larger in size than ε₂ in both, and no such range is 0.05 eV wide. Within that stretch it comes nearest at 0.95 eV, where ε is −2.3 + 24i across c and 2.6 + 25i along c."]}, "run_times": {"this_property": ["r²SCAN single point with independent-particle optics (8 atoms, 392 k-points, 103 bands, k·p interpolation between the k-points): 61 s on 4 vCPUs (AMD EPYC)."]}}